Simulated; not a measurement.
{"formula": "C12H8Cl2FeN4", "space_group": "P2_1/c", "property": "relaxed structure and formation energy", "method": {"name": "r²SCAN+rVV10", "program": "dft", "known_error": "On molecular and organic crystals with hydrogen in our tests, none with a Hubbard U, it put 14 formation energies 0.1 eV per atom below their measured enthalpies, and made volumes 5% too small, on average. Its competing phases and elements may have used one too. Put on one zero, their energies agreed within 0.13 meV per atom in nine of ten, but about one magnetic run in fifty ended in another state."}, "notes": ["The hull is built from a list of measured and predicted phases of these elements, in the same method. Most of those were relaxed by a learned potential and then loosely by DFT, which in a few left the potential's cell as it was.", "In our tests the cohesive energies of 22 transition metals missed by 0.4 eV per atom on average, and a compound carries its elements' errors in proportion.", "The formation energy leaves out zero-point energy, which matters with so much hydrogen.", "An organic compound can lie far above the hull and still keep, since its bonds change only over high barriers.", "The groups are judged by their atoms' distances, and leave out bonds to metals.", "A label such as C1 counts that element's sites, in the structure's order.", "The formation energy is relative to ferromagnetic bcc Fe, graphite, N₂ molecules, H₂ molecules and Cl₂ molecules.", "Our list of phases has no other structure of this formula, so none was compared.", "Its gap is called direct or indirect in the zone of the magnetic cell, which is twice as large as the crystal's primitive cell and folds its bands.", "Without a U, the gap in r²SCAN+rVV10 of a compound with moments on an open d shell can be several times too narrow.", "r²SCAN+rVV10 can choose the wrong magnetic order, or give one to a crystal that really has none."], "values": {"formation_energy_eV_per_atom": -0.047, "energy_above_hull_meV_per_atom": 283, "cohesive_energy_eV_per_atom": 5.16, "band_gap_eV": 0.97, "gap_is_direct": true, "least_direct_gap_eV": 0.97, "density_g_per_cm3": 1.81, "volume_Å3_per_atom": 11.39, "magnetic_order": "antiferromagnetic", "kind_of_order_is_decided_in_this_method": true, "net_moment_μB_per_formula_unit": 0.0, "covalent_groups_of_non_metals_per_formula_unit": {"C6H4N2": 2}, "dimensions_of_bonding": 1, "is_polar": false, "nearest_neighbours_Å": {"C–H": 1.08, "C–N": 1.16, "C–C": 1.39, "Fe–N": 2.14, "Fe–Cl": 2.44}, "neighbours": {"Fe": "2 N at 2.14 Å (180° apart) and 4 Cl (2 at 2.44 and 2 at 2.49 Å) [FeN₂Cl₄ octahedron]", "C1 and C4": "1 H at 1.08 Å and 2 C at 1.39 to 1.40 Å (C–C–C 117 to 120°)", "C2 and C5": "1 H at 1.08 Å, 1 N at 1.33 to 1.35 Å and 1 C at 1.39 to 1.40 Å (N–C–C 122 to 123°)", "C3": "3 C (2 at 1.40 and 1 at 1.42 Å)", "C6": "1 N at 1.16 Å and 1 C at 1.42 Å (N–C–C 177°)", "N1": "2 C at 1.33 and 1.35 Å (118° apart) and 1 Fe at 2.14 Å", "N2": "1 C at 1.16 Å", "H1, H2, H3 and H4": "1 C at 1.08 Å", "Cl": "2 Fe at 2.44 and 2.49 Å (92° apart)"}, "shortest_distances_of_other_pairs_Å": {"Fe–Fe": 3.54}, "lowest_mixture_of_other_formulas": [{"formula": "NH4Cl", "space_group": "P-43m", "share_of_atoms": 0.444, "formation_energy_eV_per_atom": -0.706, "structure_is_from": "the Materials Project"}, {"formula": "C", "share_of_atoms": 0.444}, {"formula": "FeN", "space_group": "F-43m", "share_of_atoms": 0.074, "formation_energy_eV_per_atom": -0.187, "structure_is_from": "the Materials Project"}, {"formula": "N2", "space_group": "P4_2/mnm", "share_of_atoms": 0.037, "formation_energy_eV_per_atom": -0.047, "structure_is_from": "the Materials Project"}], "energy_above_that_mixture_meV_per_atom": 283}, "structure": {"cell": {"a": 3.539, "b": 13.544, "c": 13.088, "beta": 101.47}, "sites": [["Fe", "2a", 0, 0, 0], ["C", "4e", 0.0255, 0.161, 0.3641], ["C", "4e", 0.0917, 0.2225, 0.0061], ["C", "4e", 0.1283, 0.1814, 0.4709], ["C", "4e", 0.1086, 0.7391, 0.2014], ["C", "4e", 0.1289, 0.6669, 0.6611], ["C", "4e", 0.2807, 0.1085, 0.5459], ["N", "4e", 0.0291, 0.6476, 0.5583], ["N", "4e", 0.4154, 0.0525, 0.6095], ["H", "4e", 0.0504, 0.0871, 0.3348], ["H", "4e", 0.17, 0.2048, 0.0883], ["H", "4e", 0.1983, 0.7268, 0.2844], ["H", "4e", 0.2274, 0.6046, 0.7112], ["Cl", "4e", 0.3976, 0.5428, 0.3737]], "relaxed_in": "r²SCAN+rVV10", "before_relaxation": {"source": "a measured one from the Crystallography Open Database", "space_group": "P2_1/c", "cell": {"a": 3.644, "b": 13.813, "c": 13.119, "beta": 98.53}, "sites": [["Fe", "2a", 0, 0, 0], ["C", "4e", 0.0043, 0.1581, 0.3656], ["C", "4e", 0.1106, 0.2268, 0.0005], ["C", "4e", 0.1171, 0.1786, 0.468], ["C", "4e", 0.1171, 0.7345, 0.2018], ["C", "4e", 0.123, 0.6713, 0.6645], ["C", "4e", 0.2597, 0.107, 0.5442], ["N", "4e", 0.0079, 0.6537, 0.5634], ["N", "4e", 0.3852, 0.0552, 0.6062], ["H", "4e", 0.0163, 0.0901, 0.3411], ["H", "4e", 0.1945, 0.2132, 0.0726], ["H", "4e", 0.1993, 0.7244, 0.2751], ["H", "4e", 0.2153, 0.6184, 0.713], ["Cl", "4e", 0.4236, 0.5436, 0.3755]]}}, "measured": ["Measured at 298 K: a = 3.644 Å, b = 13.813 Å, c = 13.119 Å and β = 98.53° (Heine et al., CrystEngComm, 2019; COD 7232978). The relaxed volume is 5.8% smaller. In the measured cell, the relaxed fractional coordinates put every atom but H within 0.14 Å of its measured place, and every H within 0.27 Å. A measured place of H is often rough, above all where it was found with X-rays, which hardly see H and put it too near the atom that it is bonded to. One Fe atom's 2 nearest N in the measured crystal lie at a mean of 2.28 Å, and in the relaxed one the same atoms lie at a mean of 2.13 Å. One C atom's nearest N in the measured crystal lies at 1.13 Å, and in the relaxed one those two lie 1.16 Å apart. Either the calculation or the measurement may be at fault, since published coordinates are often much less sure than the cell."], "notes_on_the_results": {"notes": ["DFT reaches this structure both by itself and after a learned potential has taken the relaxation's first steps. No distortion of lower symmetry was looked for, except any that an order of spins or orbitals brings, so the crystal may be unstable against one.", "Its volume ends 6% smaller than in the measured structure from which it began. The calculation leaves out thermal and zero-point expansion.", "An atom of Fe has a shortest bond of 2.14 Å, against 2.28 in the starting structure.", "Through its 2 N and 4 Cl, Fe shares edges with 2 Fe. That count leaves out C.", "The strongest bonds, judged by their lengths, form chains, and the shortest contact between those is H–H at 2.33 Å. Between atoms other than H it is C–N at 3.30 Å."]}, "run_times": {"relaxation_and_ground_state": ["The learned potential PET-OMat, first guess at the structure, which DFT may not use (54 atoms): 18 s on 4 vCPUs (AMD EPYC).", "r²SCAN+rVV10 single point, 12 runs: from 10 s (54 atoms, 32 k-points, light settings) to 53 s (108 atoms, 16 k-points, spin-polarised, light settings) on 16 vCPUs (AMD EPYC), summing to 6.7 min.", "r²SCAN+rVV10 relaxation, 6 runs (spin-polarised): from 34 s (54 atoms, 32 k-points, 2 steps) to 2.7 min (54 atoms, 32 k-points, 14 steps) on 16 vCPUs (AMD EPYC), summing to 8.0 min.", "r²SCAN+rVV10 single point with band energies, 3 runs (108 atoms, 45 k-points, spin-polarised): from 1.8 min (bands at 9 k-points) to 2.9 min (bands at 56 k-points) on 16 vCPUs (AMD EPYC), summing to 6.9 min.", "Together these used 5.8 vCPU-hours."]}}